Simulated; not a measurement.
{"formula": "Cu3InO6", "space_group": "Cmmm", "property": "band gap", "method": {"name": "HSE06, without phonons or spin–orbit coupling", "program": "dft", "known_error": "In our tests on nine magnetic oxides of copper, HSE06's gap was always wider than the measured one, by 1.4 eV on average."}, "notes": ["Whether the gap is direct is judged in the zone of the magnetic cell, which is twice as large as the crystal's primitive cell and folds its bands.", "HSE06 can hold up moments and open a false gap in a compound of more than divalent copper that is really a metal.", "HSE06 with spin–orbit coupling isn't set up here for magnets.", "Spin–orbit coupling, which is left out, may change this gap.", "The remaining notes are on the crystal's structure and ground state.", "r²SCAN can choose the wrong magnetic order, or give one to a crystal that really has none."], "structure": {"cell": {"a": 6.859, "b": 9.628, "c": 3.141}, "sites": [["Cu", "2a", 0, 0, 0], ["Cu", "4f", 0.25, 0.25, 0.5], ["In", "2b", 0.5, 0, 0], ["O", "4j", 0, 0.3475, 0.5], ["O", "8p", 0.1938, 0.1276, 0]], "relaxed_in": "r²SCAN", "starting_structure": "a calculated one from the Alexandria database"}, "values": {"band_gap_eV": 1.85, "gap_type": "indirect", "least_direct_gap_eV": 1.89, "band_gap_with_spin_orbit_eV": null}, "ground_state": {"method": "r²SCAN", "program": "dft", "energy_above_hull_meV_per_atom": 40, "band_gap_eV": 0.46, "magnetic_order": "antiferromagnetic"}, "run_times": {"this_property": ["HSE06 single point with band energies (20 atoms, 45 k-points, bands at 10 k-points, spin-polarised): 58 s on 16 vCPUs (AMD EPYC)."]}}